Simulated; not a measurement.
{"formula": "Au2InGa", "space_group": "P2_1/m", "property": "orbital make-up of the electronic states", "method": {"name": "r²SCAN, with Löwdin's projections of the states", "program": "our DFT code", "known_error": "In our tests on 61 crystals, our DFT code and VASP agreed within 0.05 eV on a centre and 1 point on a share nine times in ten, but another choice of orbitals often changes a share by 10 to 60% of itself, and typically moves a centre by 0.1 eV, or by 0.3 for an early metal's d and 0.7 for a metal's p."}, "notes": ["Our DFT code projects the states on free atoms' orbitals, made orthogonal by Löwdin's method, and our own script averages over energy, so counts and shares are approximate.", "A shell's centre is the mean energy of the middle 80% of its filled states, over all its element's atoms, and its marks are the means around their 10% and 90% points. Its count includes its share of the bonds, so a formally empty shell has one too.", "Energies are from the Fermi level, and states are counted down to −12 eV, or −17 for In 5s, In 5p, Ga 4s and Ga 4p. A shell may have gaps between its marks, so its centre is a mean and needn't be a level. Weight in a distant band can pull a mark far out, and the centre too.", "Densities of states are of both spins, and are converged to about 5%, except beside narrow peaks and in dips. Those at the Fermi level are averaged over about 0.1 eV, so beside a steep edge they take in its tail.", "The rest of the states lies in shells that aren't named, such as most elements' outer s, or in no orbital, as between the atoms. Most metals' empty p shells aren't projected on, so their neighbours' counts and shares take in part of that weight.", "These states are calculated without spin–orbit coupling, which would split Au 5d and In 5p."], "values": {"filled_shells": {"Au 5d": {"electrons_per_atom": 9.6, "centre_eV": -5.1, "lower_mark_eV": -6.4, "upper_mark_eV": -3.7}, "In 5s": {"electrons_per_atom": 1.3, "centre_eV": -5.23, "lower_mark_eV": -8.5, "upper_mark_eV": -1.1}, "In 5p": {"electrons_per_atom": 2.0, "centre_eV": -3.82, "lower_mark_eV": -8.1, "upper_mark_eV": -0.6}, "Ga 4s": {"electrons_per_atom": 1.4, "centre_eV": -6.05, "lower_mark_eV": -9.5, "upper_mark_eV": -1.1}, "Ga 4p": {"electrons_per_atom": 2.0, "centre_eV": -4.22, "lower_mark_eV": -8.1, "upper_mark_eV": -0.7}}, "states_at_the_fermi_level_per_eV_per_atom": 0.28, "mean_states_per_eV_per_atom_in_ranges_from_the_fermi_level": {"−1.5 to 0 eV": 0.32, "−0.3 to 0 eV": 0.28, "0 to 0.3 eV": 0.31, "0 to 1.5 eV": 0.32}, "shares_at_the_fermi_level_percent": {"In 5p": 29, "Ga 4p": 28, "Au 5d": 12, "In 5s": 9, "Ga 4s": 8, "the rest": 15}, "states_at_the_fermi_level_per_eV_per_atom_of_its_element": {"Au 5d": 0.064, "In 5s": 0.095, "In 5p": 0.32, "Ga 4s": 0.09, "Ga 4p": 0.3}}, "structure": {"cell": {"a": 5.767, "b": 3.894, "c": 7.407, "beta": 109.3}, "sites": [["Au", "2e", 0.186, 0.25, 0.0093], ["Au", "2e", 0.197, 0.25, 0.5809], ["In", "2e", 0.7199, 0.25, 0.6775], ["Ga", "2e", 0.6594, 0.25, 0.1669]], "relaxed_in": "r²SCAN", "starting_structure": "a calculated one from the Alexandria database"}, "ground_state": {"method": "r²SCAN", "program": "our DFT code", "energy_above_hull_meV_per_atom": 18, "magnetic_order": "none"}, "notes_on_the_results": {"notes": ["Within 1.5 eV of the Fermi level the density of states, per eV and atom and averaged over about 0.1 eV, is highest (0.38) at the upper end of that range. Within 1.5 eV of the Fermi level it is lowest (0.27) at −0.15 eV."]}, "run_times": {"this_property": ["Our DFT code, r²SCAN single point with density of states (8 atoms, 315 k-points, 2,040-point k-mesh for the density of states): 29 s on 16 vCPUs (AMD EPYC)."]}}